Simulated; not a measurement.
{"formula": "BaCuP", "space_group": "P-6m2", "property": "second-order optical susceptibility", "method": {"name": "r²SCAN perturbation theory to third order, for the electrons at low frequency with the ions held", "program": "The DFT code, with our own scripts for the figures over directions", "known_error": "The error of these figures isn't known, since our tests against measurement counted no such run."}, "notes": ["The response has local fields but no excitons, and keeps r²SCAN's own gap, which is about 0.2 eV on its k-mesh, though a mesh can miss the band edges.", "Copper's filled 3d levels lie too high in r²SCAN, which often makes the gap far too narrow, so the electrons' response may be several times too large.", "A direction in square brackets is a lattice vector's."], "caution": "Some of these results are doubtful; see the notes after them.", "values": {"powder_d_pm_per_V": null, "largest_d_with_pump_and_harmonic_polarised_alike_pm_per_V": null}, "structure": {"cell": {"a": 4.176, "c": 4.614}, "sites": [["Ba", "1a", 0, 0, 0], ["Cu", "1d", "1/3", "2/3", 0.5], ["P", "1f", "2/3", "1/3", 0.5]], "relaxed_in": "r²SCAN", "starting_structure": "a calculated one from the Open Quantum Materials Database"}, "ground_state": {"method": "r²SCAN", "program": "dft", "energy_above_hull_meV_per_atom": 0, "magnetic_order": "none"}, "notes_on_the_results": {"notes": ["This run failed a check, so its figures are only in these notes, as calculated, and aren't given as values. In r²SCAN the gap is only 0.15 eV, under our limit of 0.3 eV, below which a response of third order may be far off.", "d = χ⁽²⁾/2 in pm/V, with x along a and z along c: d₂₂ = −71.2, and symmetry gives the rest.", "Kurtz and Perry's root mean square over orientations, as for a powder, is 49.1 pm/V. With the pump and its harmonic polarised alike, d reaches 71.2 pm/V, along [1 −1 0].", "The electrons' refractive index at low frequency is 3.532 for light polarised across c and 3.015 along it. Miller's ratio, the powder's d over the cube of the mean susceptibility of 10.3, is 0.044 pm/V.", "The remaining notes are on the crystal's structure and ground state.", "In r²SCAN, a gap as narrow as this crystal's is often half the real one, or less."]}, "run_times": {"this_property": ["r²SCAN DFPT Raman tensors and χ⁽²⁾ with their ground state (3 atoms, 180 k-points, 2,028-point k-mesh for the density and further k-points of its own for the field's response): 3.4 min on 16 vCPUs (AMD EPYC)."]}}